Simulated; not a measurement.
{"step": "CCCC* → CCC* + C*", "face": "RuAl(110)", "about": "Part of a network of reactions for the thermal atomic layer deposition of RuAl on itself. The slab was cut from the crystal at rev-vdW-DF2's lattice (a = 2.993 Å), and is 6.3 Å thick, with its lowest 50% of atoms held and Al and Ru outermost. In rev-vdW-DF2 its surface energy is 42% above that of the lowest face that was tried, (100), at chemical potentials midway between those of the film's equilibria with its two neighbouring solids. In rev-vdW-DF2's tests of this slab with Cl, CO and an adatom, a finer k-mesh than the energies' moved an energy of adsorption by up to 0.007 eV (0.4%), a wider cell (where the site was the same) by 0.01 eV (0.6%), and more held layers by 0.05 eV (2.7%), where the percentages are of those energies' mean size. The clean slab has no moment in rev-vdW-DF2, but r²SCAN+rVV10 has a magnetic state that is 1 meV an atom lower, which isn't used.", "method": "Plane-wave PAW DFT in our DFT code. rev-vdW-DF2 made the structures and vibrations, from starts that learned potentials proposed, and r²SCAN+rVV10, optB88-vdW and RPBE are single points on those structures. optB88-vdW is close kin to rev-vdW-DF2, so their agreement shows little, and RPBE has no dispersion, so it binds large fragments too weakly. A star marks what is adsorbed. Each fragment is alone in its cell on a clean face, where a film that grows is crowded and rough. Energies are electronic, with no zero-point energy unless they say so. The slab is Al32Ru32, with its lowest 32 atoms held, in a cell of 1.01 nm² by 22.5 Å, with a dipole correction. Its k-mesh is 2×2 shifted for structures and 3×3 for energies, which are extrapolated from a Gaussian smearing of 0.2 eV. Each energy had a search for lower electronic states. rev-vdW-DF2's also tested for a magnet, and the other methods have spin only where it found one. Wavenumbers are with the slab held still, so by the reduced mass the stretch of a bond to one of its atoms is too low, by up to about half where that atom is much the lighter. Reactants and products are each at their lowest found, and apart, from runs that aren't among those timed here. Atoms count as bonded within 1.22 times the sum of their covalent radii plus 0.1 Å, and hollows of different stacking aren't told apart.", "search": "The learned potential PET-MAD began 18 scans and 40 guesses with the bonds half made, and refined the lowest, which it also tried at 24 other places. Another learned potential climbed from 32 copies of the lowest tops. DFT tried 1 of the lowest paths, and a lower one may exist. Moves between sites and conformers are taken to be faster than the step. One calculator jumped between all these structures, which is the likely cause of any warning on its trajectory's energy.", "known_errors": ["Against 15 barriers of small molecules on Ru, Rh, Ir and NiAl, derived from measurements (three are those of functionals that match molecular beams, one of them RPBE), the mean absolute error was 0.41 eV (46% of the mean size) in rev-vdW-DF2, 0.50 (55%) in r²SCAN+rVV10, 0.35 (39%) in optB88-vdW and 0.16 (18%) in RPBE. On average rev-vdW-DF2 put the 7 from the gas 0.56 eV (77%) too low, the 5 splittings on the surface 0.29 eV (31%) too low and the 3 recombinations 0.28 eV (22%) too high. In rev-vdW-DF2, 29 differences between them of over 0.2 eV (0.87 on average) were 58% off, and 86% had the right sign. So rev-vdW-DF2 missed our pass mark (0.2 eV and 25%, with differences under 50% off and 85% right in sign). RPBE met it. Trends between faces are barely tested. No measured case had a halogen, a precursor or a large ligand, or was on Mo or a silicide.", "No measured case had B, Si, P, a bare cluster or a C–C scission, and the error in an energy of formation grows with each atom.", "A random 162 steps were searched again on PET-MAD alone, about three times as hard and from another seed. In rev-vdW-DF2 its top was over 0.1 eV lower (about 14% of a typical barrier) in 24, and that much higher in 11. Only 10 of the lower ones were converged saddles that lead to the products, and those were at most 0.5 eV lower.", "As a test of the program alone, VASP made r²SCAN+rVV10 single points on the same structures for 1099 steps of smaller fragments without spin. Its barriers differed from our DFT code's by a mean 0.004 eV (0.6% of their mean size), and by at most 0.03."], "outcome": "The top is a saddle that was converged on DFT's forces, with a negative curvature along its mode. DFT relaxations from its two sides gave the structures before and after it. Those could stop at 0.05 eV/Å, so either may be a shelf and no true minimum.", "top_above_the_reactants_eV": {"rev-vdW-DF2": 1.28, "r²SCAN+rVV10": 1.29, "optB88-vdW": 1.31, "RPBE": 1.23, "range": "0.08 eV, 6% of their mean size (0.03 eV without RPBE)"}, "reaction_energy_eV": {"rev-vdW-DF2": -0.07, "r²SCAN+rVV10": -0.18, "optB88-vdW": -0.06, "RPBE": -0.12, "range": "0.12 eV, 112% of their mean size (0.12 eV without RPBE)", "signs": "agree"}, "rates": {"about": "By transition-state theory, at kT/h over the highest in free energy of the top and the two sides, with no tunnelling, diffusion or count of equivalent paths. Where two fragments meet, a constant is per site, and is to be multiplied by both coverages. The adsorbate's atoms vibrate harmonically on a rigid slab, with imaginary modes and those under 50 cm⁻¹ raised to that, which understates the entropy of what is loosely bound.", "°C": [200, 300, 400], "forward": {"rev-vdW-DF2_zero_point_change_to_the_top_eV": -0.07, "rev-vdW-DF2_prefactor_over_the_top_at_300_°C_per_s": "1.3e+13", "log10_rate_constant_per_s": {"rev-vdW-DF2": [0.2, 2.5, 4.1], "r²SCAN+rVV10": [0.1, 2.4, 4.1], "optB88-vdW": [-0.1, 2.2, 3.9], "RPBE": [0.7, 2.9, 4.5], "range": [0.8, 0.7, 0.6], "range_without_RPBE": [0.3, 0.3, 0.2]}}, "backward": {"rev-vdW-DF2_zero_point_change_to_the_top_eV": -0.02, "rev-vdW-DF2_prefactor_over_the_top_at_300_°C_per_s": "5.0e+12", "log10_rate_constant_per_s": {"rev-vdW-DF2": [-1.5, 1.0, 2.8], "r²SCAN+rVV10": [-2.8, 0.0, 1.9], "optB88-vdW": [-1.6, 0.9, 2.7], "RPBE": [-1.5, 1.0, 2.8], "range": [1.3, 1.0, 0.9], "range_without_RPBE": [1.3, 1.0, 0.9]}}}, "in_rev-vdW-DF2": {"apart": {"CCCC*": "C to 1 Al and 2 Ru (×2); C to 1 Al and 1 Ru (×2)", "C*": "C to 2 Al and 2 Ru", "CCC*": "C to 1 Al and 2 Ru; C to 1 Al and 1 Ru; C to 2 Al and 1 Ru"}, "along_the_path": {"before": {"eV_against_the_top_on_the_structures_mesh": -1.04, "parting_C1–C2_Å": 1.37, "bonded": "C to 1 Al and 2 Ru (×2); C to 1 Al and 1 Ru (×2)"}, "top": {"eV_against_the_top_on_the_structures_mesh": 0.0, "parting_C1–C2_Å": 1.96, "bonded": "C to 1 Al and 2 Ru (×2); C to 2 Al and 1 Ru; C to 1 Al and 1 Ru"}, "after": {"eV_against_the_top_on_the_structures_mesh": -0.59, "parting_C1–C2_Å": 2.87, "bonded": "C to 1 Al and 2 Ru (×2); C to 2 Al and 2 Ru; C to 1 Al and 1 Ru"}}, "at_the_top": {"bonds_to_the_slab_Å": {"C1–Ru(s)": [1.82, 1.97], "C1–Al(s)": [2.43], "C2–Ru(s)": [2.0], "C2–Al(s)": [2.26, 2.4], "C3–Al(s)": [2.18], "C3–Ru(s)": [2.3], "C4–Ru(s)": [1.93, 2.06], "C4–Al(s)": [2.2]}, "own_bonds_Å": {"C2–C3": 1.33, "C3–C4": 1.37}, "bader_charge_e": -2.03, "bader_charges_e": {"C1": -0.62, "C2": -0.46, "C3": -0.42, "C4": -0.53}, "work_function_eV": {"clean": 4.91, "with_it": 5.17}, "d_band_centre_of_the_bonded_atoms_when_clean_eV": -0.83, "largest_move_of_a_slab_atom_Å": 0.23, "wavenumbers_cm-1": "458i 189 286 300 365 428 469 481 510 624 1119 1494", "structure_Å": "C1 0.00 0.00 1.24; C2 -0.32 1.92 1.48; C3 -1.59 2.27 1.66; C4 -2.90 2.08 1.30; Al(s) -1.61 1.12 -0.20; Ru(s) -0.67 -1.21 0.06; Ru(s) 1.03 1.28 0.15; Al(s) 0.16 3.72 -0.03; Ru(s) -2.48 3.69 0.08; Ru(s) -4.18 1.26 0.10"}}, "run_times": ["a search for a fragment's poses with the learned potential PET-MAD (68 atoms): 267 s on 16 vCPUs (AMD EPYC).", "a search for a step's saddles with the learned potential PET-MAD (68 atoms): 197 s on 16 vCPUs (AMD EPYC).", "rev-vdW-DF2 search for a saddle and its ends in our DFT code, with the learned potential PET-MAD choosing the steps (68 atoms): 314 s on 16 vCPUs (Intel Xeon).", "rev-vdW-DF2 relaxation of a slab in our DFT code (64 atoms): 22 s on 16 vCPUs (AMD EPYC).", "rev-vdW-DF2 single point on a slab in our DFT code, with a search for lower electronic states, 3 runs (64 to 68 atoms): 40 to 566 s each on 16 vCPUs (Intel Xeon).", "r²SCAN+rVV10 single point on a slab in our DFT code, with a search for lower electronic states, 2 runs (64 to 68 atoms): 60 to 87 s each on 16 vCPUs (AMD EPYC).", "optB88-vdW single point on a slab in our DFT code, with a search for lower electronic states, 2 runs (64 to 68 atoms): 61 to 73 s each on 16 vCPUs (Intel Xeon).", "RPBE single point on a slab in our DFT code, with a search for lower electronic states, 2 runs (64 to 68 atoms): 22 to 24 s each on 16 vCPUs (AMD EPYC, Intel Xeon).", "searches for saddles and their ends with a learned potential, and not DFT (68 atoms): 14 s on one shared H100.", "rev-vdW-DF2 force constants of an adsorbate by finite differences in our DFT code (68 atoms): 319 s on 16 vCPUs (AMD EPYC)."]}